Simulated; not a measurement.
{"formula": "Ca3NiAl3Si2", "space_group": "P-62m", "property": "Bader charges", "method": {"name": "r²SCAN, with Bader's analysis of the density", "program": "our DFT code", "known_error": "In our tests on over 100 crystals, our DFT code's and VASP's mean charges of an element differed by 0.01 e in the median, and by about 0.3 e at most, in perchlorates, where our DFT code's match a calculation with all the electrons."}, "notes": ["A Bader charge is not an oxidation state: in a salt it's usually smaller, and in an alloy it also counts how the atoms share the space.", "Our own script averages the atoms' charges, and gives any maximum of the density on a bond between two like atoms of a non-metal or metalloid to those atoms.", "Electrons between the atoms, as in an electride, count as an atom's unless the density has a maximum there."], "structure": {"cell": {"a": 6.85, "c": 4.319}, "sites": [["Ca", "3f", 0.4167, 0, 0], ["Ni", "1a", 0, 0, 0], ["Al", "3g", 0.7684, 0, 0.5], ["Si", "2d", "1/3", "2/3", 0.5]], "relaxed_in": "r²SCAN", "starting_structure": "a calculated one from the Alexandria database"}, "values": {"mean_charges_e": {"Ca": 1.31, "Ni": -1.77, "Al": 0.7, "Si": -2.13}, "mean_basin_volumes_Å3": {"Ca": 13.3, "Ni": 24.6, "Al": 15.4, "Si": 32.5}}, "ground_state": {"method": "r²SCAN", "program": "our DFT code", "energy_above_hull_meV_per_atom": 68, "magnetic_order": "none"}, "run_times": {"this_property": ["Our DFT code, r²SCAN single point with Bader charges (9 atoms, 588 k-points): 30 s on 4 vCPUs (AMD EPYC)."]}}